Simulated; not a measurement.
{"reaction": "SnMe3(vinyl) → SnMe3 + vinyl", "what": "Loss of vinyl from trimethyl(vinyl)tin as a radical, in the gas", "ligands": {"Me": "methyl", "vinyl": "vinyl"}, "about": "Each species is calculated as one uncharged molecule in vacuum, in its lowest form found, whatever its form in a real solid, liquid or vapour. Molecules are chosen to fill series, and some have never been made.", "series": ["Loss of vinyl from MMe3(vinyl) as a radical, in the gas", "Loss of X from SnMe3X as a radical, in the gas", "Loss of vinyl from Sn(vinyl)Z3 as a radical, in the gas"], "method": {"program": "The DFT code, in Gaussian basis sets, with all electrons and scalar relativity (X2C).", "structures": "Shapes, conformers and spins were searched with the learned potential OrbMol-v2. The lowest few of each spin were then relaxed in PBE0-D3(BJ), which also gave the harmonic vibrations. That used x2c-TZVPPall on C and H, and the energies' basis on other atoms.", "energies": "Single points on those structures, each with a search for lower electronic states, in x2c-TZVPPall (quadruple zeta from K on) with added diffuse functions, and with no counterpoise correction. Open shells are unrestricted, and so is a singlet where that lowers it. Each species has the spin that is lowest in ωB97M-V, which is the main method. ωB97M(2) is a double hybrid.", "CCSD(T)": "On restricted Hartree–Fock orbitals, in x2c-TZVPPall, plus MP2's change on going to x2c-QZVPPall with added diffuse functions. Hf to Hg instead have cc-pwCVTZ-PP and cc-pwCVQZ-PP, with core potentials. The valence is correlated, with any shells just under it, and the rest is frozen. It isn't extrapolated to a complete basis.", "thermal_terms": "An ideal gas at 1 bar, of rigid rotors with PBE0-D3(BJ)'s unscaled harmonic vibrations. The entropy of modes under about 100 cm⁻¹ is damped by Grimme's formula. Only one conformer counts, so entropies and free energies of floppy molecules are rough. All the methods share these terms, and the spin–orbit shift.", "charges_and_bond_orders": "Intrinsic charges and spin populations come from the DFT code's own form of intrinsic atomic orbitals, and bond orders are Wiberg–Mayer indices in similar orbitals.", "spin_orbit_coupling": "Its shift is that of self-consistent two-component PBE0, in a triple-zeta basis with spin–orbit core potentials on heavy atoms. A light degenerate radical has its first-order lowering instead, and a free F, Cl or Br atom has its hydride's shift plus that lowering (an atom's from the DFT code's built-in PBE atom)."}, "check_against_measurements": "This reaction counts as unchecked, as the check had too few cases like it. On 36 measured main-group bond enthalpies (nearly all to H, halogens or alkyls, and none of them to Ga or In), ωB97M-V is off by a mean of 10 kJ/mol (3.1%), and passes the marks that were set beforehand.", "check_of_the_search": "Of 139 random reactions that were searched again, with 2.5 times the effort and other random starts, 0 of 263 species and 2 of 32 saddles came out over 4 kJ/mol lower. The largest fall in a barrier was 41 kJ/mol (13%). The reaction enthalpies moved by a mean of 0.1 kJ/mol (0.04%). That leaves out 1 whose repeat hadn't ended.", "products_less_reactants": {"enthalpy_at_298_K_kJ_per_mol": {"ωB97M-V": 323.7, "PBE0-D3(BJ)": 312.4, "r²SCAN-D4": 293.8, "ωB97M(2)": 330.1, "CCSD(T)": 326.8}, "agreement": "The 5 values agree on its sign. They span 36 kJ/mol, or 11% of ωB97M-V's.", "its_parts_kJ_per_mol": {"ωB97M-V electronic energy": 337.6, "spin–orbit shift": -0.3, "PBE0-D3(BJ) zero-point energy": -16.1, "heating to 298 K": 2.5}, "PBE0-D3(BJ)_entropy_at_298_K_J_per_mol_K": 169, "ωB97M-V_Gibbs_energy_at_1_bar_kJ_per_mol": {"298 K": 273, "500 K": 238, "700 K": 203}, "D3(BJ)_dispersion's_part_of_PBE0's_value_kJ_per_mol": 9.8}, "the_broken_bond_in_PBE0-D3(BJ)": {"ligand": "vinyl", "distances_Å": {"Sn–C": 2.136}, "bond_order": 0.85, "relaxed_force_constant_N_per_m": 221, "ligand's_intrinsic_charge_e": -0.3, "ligand's_Bader_charge_e": -0.44, "electronic_energy_to_part_the_unrelaxed_fragments_kJ_per_mol": 346, "their_relaxation_afterwards_kJ_per_mol": {"the rest": -1, "the ligand": -19}}, "ceilings_on_the_rate": {"method": "A rough ceiling, as no path was searched: the equilibrium constant, times the rate at which the two products would rejoin if every collision of hard spheres 5 Å across did so, and at most kT/h. A barrier to rejoining, a change of spin or the need to line up makes the real rate lower, perhaps by powers of ten. It's the forward rate alone, in the high-pressure limit, so a small molecule at a reactor's pressure can be far slower, and a surface far faster. The rates aren't checked against measurements, and an error of 10 kJ/mol changes one 8-fold at 300 °C. The methods share their entropies, whose error can be tenfold too, and isn't in the spread.", "200 °C": {"log10_of_the_rate_per_s": {"ωB97M-V": -16.9, "PBE0-D3(BJ)": -15.6, "r²SCAN-D4": -13.6, "ωB97M(2)": -17.6, "CCSD(T)": -17.2}, "spread_across_methods_in_powers_of_ten": 4.0, "in_ωB97M-V": {"set_by": "the products' parting", "ΔH_kJ_per_mol": 323, "log10_of_the_prefactor_of_exp(−ΔH/RT)_per_s": 18.8}}, "300 °C": {"log10_of_the_rate_per_s": {"ωB97M-V": -10.6, "PBE0-D3(BJ)": -9.6, "r²SCAN-D4": -7.9, "ωB97M(2)": -11.2, "CCSD(T)": -10.9}, "spread_across_methods_in_powers_of_ten": 3.3, "in_ωB97M-V": {"set_by": "the products' parting", "ΔH_kJ_per_mol": 322, "log10_of_the_prefactor_of_exp(−ΔH/RT)_per_s": 18.7}}, "400 °C": {"log10_of_the_rate_per_s": {"ωB97M-V": -6.3, "PBE0-D3(BJ)": -5.4, "r²SCAN-D4": -3.9, "ωB97M(2)": -6.8, "CCSD(T)": -6.5}, "spread_across_methods_in_powers_of_ten": 2.8, "in_ωB97M-V": {"set_by": "the products' parting", "ΔH_kJ_per_mol": 321, "log10_of_the_prefactor_of_exp(−ΔH/RT)_per_s": 18.6}}}, "species": [{"species": "SnMe3(vinyl)", "name": "trimethyl(vinyl)tin", "formula": "C5H12Sn", "spin": "singlet", "starts_relaxed": {"by the learned potential": 32, "by DFT, until clearly higher": 2}, "in_PBE0-D3(BJ)": {"bonds_to_the_centre": [{"ligand": "Me", "count": 3, "distances_Å": {"Sn–C": 2.148}, "bond_order": 0.87, "relaxed_force_constant_N_per_m": 212, "ligand's_intrinsic_charge_e": -0.29}, {"ligand": "vinyl", "count": 1, "distances_Å": {"Sn–C": 2.136}, "bond_order": 0.85, "relaxed_force_constant_N_per_m": 221, "ligand's_intrinsic_charge_e": -0.3}], "angles_degrees": {"C–Sn–C": [107, 109, 110]}, "centre's_charge_e": {"intrinsic": 1.18, "Bader": 1.62}, "dipole_moment_D": 0.25, "highest_filled_level_eV": -7.4, "orbital_gap_eV": 7.08, "zero_point_energy_kJ_per_mol": 392.5, "entropy_at_298_K_J_per_mol_K": 437, "strongest_harmonic_infrared_bands_[cm⁻¹,km/mol]": [[530, 63], [720, 45], [780, 153], [3060, 36], [3154, 46]], "atoms_Å": "Sn 0.000 0.000 0.000; C -1.736 0.618 -1.103; H -2.614 0.068 -0.766; H -1.592 0.428 -2.167; H -1.914 1.684 -0.958; C 1.716 1.134 -0.610; H 1.912 0.976 -1.670; H 2.596 0.824 -0.045; H 1.548 2.197 -0.442; C 0.336 -2.097 -0.321; H 1.220 -2.423 0.227; H -0.521 -2.674 0.024; H 0.487 -2.296 -1.382; C 0.476 1.170 2.795; C -0.306 0.367 2.082; H 0.312 1.351 3.855; H 1.324 1.690 2.357; H -1.136 -0.121 2.590"}}, {"species": "SnMe3", "name": "trimethyltin", "formula": "C3H9Sn", "spin": "doublet", "⟨S²⟩_in_ωB97M-V": 0.752, "starts_relaxed": {"by the learned potential": 16, "by DFT, until clearly higher": 1}, "in_PBE0-D3(BJ)": {"bonds_to_the_centre": [{"ligand": "Me", "count": 3, "distances_Å": {"Sn–C": 2.164}, "bond_order": 0.91, "relaxed_force_constant_N_per_m": 194, "ligand's_intrinsic_charge_e": -0.28}], "angles_degrees": {"C–Sn–C": [108]}, "centre's_charge_e": {"intrinsic": 0.84, "Bader": 1.14}, "centre's_intrinsic_spin_population": 0.81, "dipole_moment_D": 0.38, "highest_filled_level_eV": -5.3, "orbital_gap_eV": 2.93, "zero_point_energy_kJ_per_mol": 280.2, "entropy_at_298_K_J_per_mol_K": 373, "strongest_harmonic_infrared_bands_[cm⁻¹,km/mol]": [[513, 70], [776, 134], [3052, 39], [3145, 23], [3166, 16]], "atoms_Å": "Sn 0.000 0.000 0.000; C 1.465 -0.328 1.559; H 2.473 -0.183 1.174; H 1.284 0.391 2.361; H 1.377 -1.337 1.961; C -1.965 -0.223 0.880; H -2.063 0.494 1.698; H -2.096 -1.230 1.273; H -2.740 -0.026 0.140; C 0.196 2.050 -0.667; H -0.552 2.279 -1.426; H 0.046 2.709 0.191; H 1.188 2.225 -1.080"}}, {"species": "vinyl", "name": "vinyl radical", "formula": "C2H3", "smiles": "[CH]=C", "spin": "doublet", "⟨S²⟩_in_ωB97M-V": 0.762}], "run_times": ["search over shapes, conformers and spins, with the learned potential OrbMol-v2, 3 runs (5 to 18 atoms): 14 to 158 s each on 4 vCPUs (AMD EPYC).", "PBE0-D3(BJ) relaxations and vibrations, in the DFT code (18 atoms): 275 s on 8 vCPUs (AMD EPYC).", "single points in four functionals, with PBE0's charges and bond orders, in the DFT code (18 atoms): 129 s on 8 vCPUs (AMD EPYC).", "PBE0-D3(BJ) relaxations and vibrations, in the DFT code, 2 runs (5 to 13 atoms): 19 to 248 s each on 4 vCPUs (AMD EPYC).", "single points in four functionals, with PBE0's charges and bond orders, in the DFT code, 2 runs (5 to 13 atoms): 16 to 102 s each on 4 vCPUs (AMD EPYC).", "PBE0 single points without and with spin–orbit coupling, in the DFT code, 3 runs (5 to 18 atoms): 5 to 35 s each on 4 vCPUs (AMD EPYC).", "CCSD(T) in a triple-zeta basis, and MP2 in a quadruple-zeta one, in the DFT code, 2 runs (13 to 18 atoms): 183 to 217 s each on 16 vCPUs (AMD EPYC).", "CCSD(T) in a triple-zeta basis, and MP2 in a quadruple-zeta one, in the DFT code (5 atoms): 8 s on 4 vCPUs (AMD EPYC).", "PBE0-D3(BJ) single points of the two unrelaxed fragments, in the DFT code (13 atoms): 9 s on 4 vCPUs (AMD EPYC)."]}